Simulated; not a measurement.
{"material": "amorphous In₆₇Sn₂₈Zn₅ oxide", "family": "amorphous oxide semiconductors", "design": {"base": "In", "second": "Zn", "second_percent": 5, "third": "Sn", "third_percent": 28, "fourth": null, "fourth_percent": 0}, "nominal_atomic_percent": {"In": 25.62, "O": 61.76, "Sn": 10.71, "Zn": 1.91}, "method": "One cell of this glass, which learned potentials quenched from the melt and DFT then relaxed. One cell's values scatter about the glass's. Springs kept the hot anions from pairing. So fast a quench leaves more disorder than a real glass has, and the composition may really crystallise or unmix. VASP then calculated the cells in r²SCAN+rVV10 at one k-point, without spin. A cell counts as relaxed if no force is over 0.15 eV/Å. A learned potential proposes how the ions follow a strain or a field, and directions in which it slides are pinned. That can leave one cell's modulus a fifth too high. The moduli are Voigt's averages, an upper bound. Neighbours are counted within 1.32 times the cation's usual distance to its three nearest anions, and their means are over the cations. The mean bond length averages each kind of bond's median. The formation energy is from the elements' crystals and molecules, whose runs had their own cutoff and k-meshes, with no correction. The electrons' responses are plain r²SCAN's. The spectrum is of independent electrons on a finer mesh, with the empty bands raised by HSE06's shift. Tauc's line is fitted where α is 30,000 to 200,000 per cm, and no gap is given where it ends well below the cells' lowest transitions. The index is at 633 nm, from ε∞ in a finite field, with that spectrum's dispersion.", "check_against_measurements": {"summary": "Against measurements on dense films and bulk glasses of oxides and oxynitrides, this method's mean error, and its root-mean-square error in a change, were: density 1% low and 5% (45 cases); Young's modulus 18% low and 21% (29 cases); index 1% high and 3% (34 cases); dielectric constant κ 3% low and 37% (76 cases); Tauc gap 13% low and 23% (31 cases, and 1 with no value). Over amorphous materials of all sorts, they were 1% high and 2% for 50 bond lengths, and 1% high and 13% for 53 coordination numbers. No formation energy or thermal conductivity was compared.", "properties": {"density": {"bar": "met", "least_change_taken_as_resolved": "12%"}, "Young's modulus": {"bar": "missed, with an error in a change of 21% (23% among films), against a bar of 11% and 64% for predicting no change", "least_change_taken_as_resolved": "26%"}, "refractive index": {"bar": "missed, with an error in a change of 4.1% among films, against a bar of 3.5% and 19% for predicting no change", "least_change_taken_as_resolved": "7%"}, "dielectric constant κ": {"bar": "missed, with an error in a change of 37% (45% among films), against a bar of 15% and 90% for predicting no change", "least_change_taken_as_resolved": "57%"}, "mean bond length": {"bar": "missed, with an error in a change of 2.7% among films, against a bar of 2% and 22% for predicting no change", "least_change_taken_as_resolved": "4%"}, "mean coordination number": {"bar": "missed, with an error in a change of 13% (15% among films), against a bar of 10% and 69% for predicting no change", "least_change_taken_as_resolved": "17%"}}}, "atoms_in_the_cell": {"In": 26, "O": 61, "Sn": 10, "Zn": 2}, "density_g_per_cm3": 6.644, "youngs_modulus_gpa": 105.158, "mean_coordination": 5.579, "mean_bond_length_angstrom": 2.128, "formation_energy_ev_per_atom": -1.767, "bulk_modulus_gpa": 114.324, "shear_modulus_gpa": 39.043, "failures": [], "structure_from_the_learned_potential": {"cubic_cell_side_angstrom": 10.988, "positions_angstrom": {"In": [[8.863, 6.153, 6.536], [8.481, 2.423, 7.7], [9.16, 3.333, 0.549], [10.296, 0.289, 3.599], [8.392, 3.119, 4.045], [0.749, 5.638, 0.569], [0.412, 8.849, 6.209], [3.365, 8.999, 7.577], [4.692, 3.806, 4.546], [1.295, 2.955, 2.94], [8.827, 7.107, 0.134], [6.457, 1.936, 10.32], [8.321, 9.729, 6.439], [3.368, 3.021, 10.799], [6.47, 0.657, 4.707], [0.497, 7.665, 9.029], [5.932, 4.44, 8.119], [1.394, 0.47, 8.851], [3.156, 8.61, 4.325], [6.275, 4.769, 0.949], [3.923, 0.753, 2.19], [6.108, 7.699, 5.268], [2.983, 5.848, 6.535], [1.263, 8.985, 1.076], [6.315, 9.173, 2.255], [3.823, 6.239, 2.487]], "O": [[9.432, 2.763, 5.771], [2.051, 7.615, 2.778], [10.847, 5.786, 9.592], [1.738, 1.465, 6.85], [5.914, 0.293, 2.747], [10.582, 2.755, 8.042], [8.047, 5.186, 10.96], [6.151, 2.35, 8.182], [6.475, 2.788, 4.713], [0.291, 10.443, 2.04], [5.592, 9.464, 7.31], [0.574, 4.139, 4.531], [2.039, 2.383, 9.392], [4.417, 8.543, 9.549], [2.528, 4.887, 10.211], [4.185, 7.654, 6.062], [10.259, 6.663, 1.697], [7.209, 2.698, 1.195], [4.607, 4.533, 6.532], [7.039, 9.479, 4.633], [7.717, 8.429, 9.963], [8.453, 2.113, 9.809], [1.621, 7.289, 5.471], [5.386, 6.346, 8.792], [6.107, 10.908, 9.562], [2.574, 7.019, 8.274], [10.012, 9.922, 5.201], [4.636, 0.712, 5.854], [7.548, 6.215, 4.776], [10.389, 2.154, 2.135], [8.622, 4.51, 2.604], [1.891, 7.384, 10.899], [0.809, 1.469, 4.495], [9.198, 10.309, 8.199], [7.943, 4.562, 7.526], [2.341, 9.827, 5.874], [5.299, 3.833, 10.253], [1.405, 4.486, 7.174], [4.556, 9.652, 1.224], [8.377, 1.031, 3.67], [4.588, 1.332, 0.237], [10.235, 7.496, 7.303], [5.094, 4.578, 2.618], [7.624, 7.53, 1.958], [3.628, 0.016, 8.493], [2.251, 10.436, 10.807], [8.09, 10.442, 0.845], [1.234, 9.424, 8.152], [4.744, 6.393, 0.631], [2.98, 10.567, 3.557], [4.971, 7.856, 3.422], [7.364, 0.638, 6.653], [1.74, 4.999, 2.262], [0.14, 3.664, 0.027], [3.33, 2.3, 3.94], [10.743, 0.487, 10.205], [10.192, 6.57, 4.546], [3.132, 5.448, 4.408], [10.344, 8.605, 10.625], [2.302, 2.002, 1.386], [7.455, 7.736, 7.018]], "Sn": [[2.686, 0.762, 5.205], [0.813, 3.979, 9.081], [4.237, 10.41, 10.417], [6.302, 8.155, 8.669], [8.782, 6.409, 3.156], [3.64, 6.628, 9.989], [9.135, 10.253, 10.144], [1.104, 6.035, 3.971], [0.438, 2.897, 6.162], [5.518, 0.496, 7.656]], "Zn": [[7.599, 0.945, 1.881], [0.562, 1.062, 0.839]]}}, "structure_relaxed_by_dft": {"cubic_cell_side_angstrom": 10.968, "positions_angstrom": {"In": [[8.849, 6.12, 6.538], [8.467, 2.374, 7.704], [9.166, 3.285, 0.571], [10.257, 0.311, 3.586], [8.34, 3.161, 4.068], [0.755, 5.631, 0.563], [0.415, 8.84, 6.176], [3.352, 8.986, 7.553], [4.679, 3.808, 4.544], [1.277, 2.962, 2.924], [8.839, 7.067, 0.087], [6.437, 1.927, 10.319], [8.315, 9.698, 6.44], [3.353, 3.025, 10.783], [6.47, 0.645, 4.705], [0.482, 7.665, 9.004], [5.91, 4.421, 8.117], [1.366, 0.485, 8.821], [3.168, 8.604, 4.302], [6.276, 4.786, 0.937], [3.921, 0.758, 2.187], [6.113, 7.663, 5.228], [2.968, 5.838, 6.523], [1.236, 8.946, 1.082], [6.338, 9.16, 2.19], [3.83, 6.228, 2.478]], "O": [[9.405, 2.789, 5.779], [2.053, 7.607, 2.76], [10.787, 5.786, 9.571], [1.746, 1.486, 6.833], [5.896, 0.286, 2.75], [10.565, 2.702, 8.048], [8.058, 5.148, 10.927], [6.141, 2.341, 8.187], [6.448, 2.786, 4.74], [0.255, 10.379, 2.056], [5.583, 9.451, 7.288], [0.567, 4.149, 4.525], [2.046, 2.387, 9.36], [4.396, 8.53, 9.53], [2.519, 4.886, 10.181], [4.192, 7.633, 6.041], [10.268, 6.68, 1.686], [7.19, 2.717, 1.208], [4.571, 4.502, 6.545], [7.066, 9.445, 4.624], [7.682, 8.409, 9.955], [8.448, 2.013, 9.826], [1.625, 7.284, 5.458], [5.37, 6.328, 8.78], [6.095, 10.875, 9.552], [2.55, 7.01, 8.249], [9.999, 9.946, 5.203], [4.628, 0.71, 5.841], [7.551, 6.155, 4.754], [10.384, 2.117, 2.106], [8.716, 4.491, 2.602], [1.883, 7.376, 10.866], [0.799, 1.476, 4.488], [9.178, 10.315, 8.194], [7.932, 4.532, 7.538], [2.344, 9.823, 5.857], [5.286, 3.831, 10.244], [1.362, 4.491, 7.159], [4.554, 9.628, 1.212], [8.352, 1.07, 3.683], [4.572, 1.331, 0.23], [10.199, 7.499, 7.278], [5.13, 4.588, 2.628], [7.614, 7.48, 1.916], [3.613, 0.03, 8.48], [2.228, 10.425, 10.815], [8.03, 10.398, 0.884], [1.225, 9.421, 8.131], [4.735, 6.384, 0.619], [2.961, 10.553, 3.537], [4.984, 7.854, 3.391], [7.356, 0.635, 6.656], [1.754, 4.989, 2.249], [0.149, 3.659, 0.029], [3.321, 2.306, 3.928], [10.726, 0.473, 10.198], [10.187, 6.607, 4.523], [3.132, 5.434, 4.397], [10.307, 8.604, 10.6], [2.304, 2.006, 1.385], [7.432, 7.692, 7.004]], "Sn": [[2.68, 0.772, 5.189], [0.793, 3.97, 9.066], [4.21, 10.392, 10.397], [6.28, 8.136, 8.645], [8.788, 6.402, 3.133], [3.624, 6.624, 9.962], [9.089, 10.265, 10.142], [1.104, 6.037, 3.951], [0.425, 2.896, 6.149], [5.506, 0.496, 7.649]], "Zn": [[7.573, 0.964, 1.895], [0.617, 1.003, 0.838]]}}, "run_times": ["melt and quench on the learned potential PET-MAD-S 1.6 (with VASP's single points, to correct its pressure), 6 runs (99 to 102 atoms): 3,508 to 5,777 s each on 16 vCPUs (Intel Xeon).", "r²SCAN+rVV10 relaxation in VASP, 6 runs (99 to 102 atoms): 1,243 to 4,781 s each on 16 vCPUs (AMD EPYC, Intel Xeon).", "r²SCAN response to a field in VASP, 4 runs (102 atoms): 2,762 to 3,437 s each on 16 vCPUs (AMD EPYC, Intel Xeon).", "r²SCAN+rVV10 force constants in VASP, 4 runs (102 atoms): 1,832 to 4,281 s each on 16 vCPUs (AMD EPYC).", "r²SCAN+rVV10 elastic constants in VASP, 6 runs (99 to 102 atoms): 2,782 to 4,178 s each on 16 vCPUs (AMD EPYC, Intel Xeon).", "HSE06 levels in VASP, 4 runs (102 atoms): 233 to 414 s each on 16 vCPUs (AMD EPYC, Intel Xeon).", "r²SCAN optical spectrum in VASP, 4 runs (102 atoms): 1,233 to 3,664 s each on 16 vCPUs (AMD EPYC)."]}